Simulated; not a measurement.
{"formula": "Ba2MnSi2O7", "space_group": "P-42_1m", "property": "piezoelectric response", "method": {"name": "r²SCAN+U (U = 1.7 eV on Mn), from the Berry phases and stresses of strained cells, the Born charges and the vibrations at Γ, at 0 K, with those charges from Berry phases, and with the electronic permittivity in HSE06, in its magnetic order", "program": "dft", "known_error": "In our tests of r²SCAN on three crystals like wurtzite, d₃₃ was 2 to 20% from the measured one, and a soft crystal's coefficients, or those whose electrons' and atoms' parts largely cancel, can be much further off; none of those tests was on a magnet."}, "notes": ["Perturbation theory here doesn't take r²SCAN with spin, so the electronic permittivity, on which k² and g rest in part, is HSE06's. In our tests HSE06's electronic permittivity was 5% below the measured one in MnO, and 7 to 25% below PBEsol+U's in four oxides.", "The coefficients are the independent ones of one domain, in Voigt's notation, with x along a and y in the plane of a and b. e is for a held strain, and d for a free crystal. Both change sign in the inverted crystal.", "The remaining notes are on the crystal's structure and ground state.", "In our tests on oxides of divalent Mn or Ni, the gap in r²SCAN with a U was mostly too narrow, by up to 1.8 eV.", "r²SCAN+U can choose the wrong magnetic order, or give one to a crystal that really has none."], "caution": "Some of these results are doubtful; see the notes after them.", "structure": {"cell": {"a": 8.354, "c": 5.385}, "sites": [["Ba", "4e", 0.1655, 0.6655, 0.4902], ["Mn", "2a", 0, 0, 0], ["Si", "4e", 0.3652, 0.8652, 0.047], ["O", "2c", 0, 0.5, 0.86], ["O", "4e", 0.3603, 0.8603, 0.7492], ["O", "8f", 0.0768, 0.2006, 0.8158]], "relaxed_in": "r²SCAN+U (U = 1.7 eV on Mn)", "starting_structure": "a calculated one from the Open Quantum Materials Database"}, "values": {"largest_longitudinal_e_C_per_m2": 0.03, "largest_longitudinal_d_pC_per_N": 0.3, "largest_shear_d_pC_per_N": 2.9, "size_of_hydrostatic_d_pC_per_N": 0.0, "largest_longitudinal_g_mV_m_per_N": 4.2, "largest_thickness_coupling_k2_percent": 0.0, "largest_shear_thickness_coupling_k2_percent": 0.1, "largest_clamped_film_e31f_C_per_m2": 0.13, "largest_harvesting_figure_GPa": 0.24, "e_C_per_m2": {"e14": 0.03, "e36": -0.13}, "d_pC_per_N": {"d14": 0.7, "d36": -2.9}, "elastic_constants_GPa": {"C11": 139, "C12": 74.8, "C13": 61.2, "C33": 125, "C44": 39.9, "C66": 42.8}}, "ground_state": {"method": "r²SCAN+U", "program": "dft", "energy_above_hull_meV_per_atom": 0, "magnetic_order": "antiferromagnetic"}, "notes_on_the_results": {"notes": ["Those differ slightly, which adds to the error of any difference between the runs, and can by itself fail a check.", "The longitudinal e is largest in size along (x, y, z) = (0.58, 0.58, 0.58), at −0.03 C/m². Of that, +0.10 comes from the electrons with the atoms held, and −0.13 from the atoms' shifts, to which the vibration at 888 cm⁻¹ (55% O and 45% Si, by kinetic energy) gives −0.14.", "A plate's most nearly longitudinal thickness vibration has a coupling k² of under 0.1%, however the plate is cut. A shear thickness vibration's k² is up to 0.1%, with the normal along (x, y, z) = (0.69, 0.00, 0.73). Its motion is along (x, y, z) = (0.00, 1.00, 0.00), with an e of 0.05 C/m² in size and a stiffness at zero field of 41.3 GPa. The static permittivity along that normal is 8.1.", "In a film that its substrate holds in the plane, the transverse coefficient e₃₁,f, which is the charge on its faces for a stretch in the plane, is up to 0.13 C/m² in size, with the film's normal along c. With that normal, e₃₁,f is −0.13 C/m² for a stretch along (x, y, z) = (0.71, 0.71, 0.00), against +0.13 for one across that. Of the −0.13, +0.08 comes from the electrons with the atoms held, and −0.21 from the atoms' shifts, to which the vibration at 192 cm⁻¹ (39% O, 24% Ba, 20% Si and 17% Mn, by kinetic energy) gives −0.26. The harvesting figure e₃₁,f²/ε is up to 0.24 GPa, with the normal along c, where the film's relative permittivity is 7.5.", "In size, the largest longitudinal d is 0.3 pC/N, along (x, y, z) = (0.58, 0.58, 0.58). The largest voltage coefficient g of a plate with electrodes on its faces, which is d over the free crystal's permittivity, both along its normal, is 4.2 mV m/N, along (x, y, z) = (0.57, 0.57, 0.60). The largest shear coefficient of any cut is 2.9 pC/N in size, with the field along c, and the shear in the plane normal to the field. The crystal isn't polar, so an equal pressure on all sides gives no polarisation.", "The electrons' and the atoms' parts largely cancel, so e and the figures that follow from it are rough.", "For comparison, the crystal was relaxed again and calculated wholly in PBEsol, with a U of 3.9 eV on Mn. Its volume there is 1.3% smaller. Its gap on the k-mesh is then 3.41 eV. That gives a largest longitudinal e of 0.02 C/m² and d of 0.2 pC/N. That relaxation, and any run in PBEsol with phonons or Berry phases, count in this record's times, but not in its values."]}, "run_times": {"this_property": ["r²SCAN+U finite-difference Γ-point phonons with their ground state (24 atoms, 24 k-points, spin-polarised): 88 s on one H100 GPU.", "r²SCAN+U single point with Berry-phase polarisation, 9 runs (24 atoms, 45 k-points, spin-polarised): 2.0 to 18 min each on 4 vCPUs, summing to 54 min.", "r²SCAN+U single point with Berry-phase polarisation, 15 runs (24 atoms, 45 k-points, spin-polarised): 49 s to 2.1 min each on 16 vCPUs, summing to 19 min.", "HSE06 single point (24 atoms, 8 k-points, spin-polarised): 33 s on 16 vCPUs (AMD EPYC).", "HSE06 DFPT permittivity and Born charges with their ground state (24 atoms, 8 k-points, spin-polarised): 6.0 min on 32 vCPUs (AMD EPYC).", "r²SCAN+U single point with Berry-phase polarisation (24 atoms, 45 k-points, spin-polarised): 69 s on 4 vCPUs (Intel Xeon).", "r²SCAN+U single point with Berry-phase polarisation, 4 runs (24 atoms, 45 k-points, spin-polarised): 9 to 24 s each on 16 vCPUs, summing to 62 s.", "PBEsol+U single point (24 atoms, 24 k-points, spin-polarised): 20 s on 4 vCPUs (AMD EPYC).", "PBEsol+U single point (24 atoms, 175 k-points, spin-polarised): 18 s on 16 vCPUs (AMD EPYC).", "PBEsol+U relaxation (24 atoms, 24 k-points, spin-polarised, 6 steps): 14 s on 16 vCPUs (AMD EPYC).", "PBEsol+U single point with band energies, 2 runs (24 atoms, 175 k-points, spin-polarised): 21 s (bands at 6 k-points) and 32 s (bands at 43 k-points) on 16 vCPUs (AMD EPYC).", "PBEsol+U DFPT Γ-point phonons, permittivity and Born charges with their ground state (24 atoms, 24 k-points, further k-points of its own for the field's response, spin-polarised): 2.2 min on 16 vCPUs (Intel Xeon).", "PBEsol+U single point with Berry-phase polarisation, 3 runs (24 atoms, 45 k-points, spin-polarised): 33 to 53 s each on 4 vCPUs (Intel Xeon), summing to 2.3 min.", "PBEsol+U single point with Berry-phase polarisation, 2 runs (24 atoms, 45 k-points, spin-polarised): 22 to 27 s each on 16 vCPUs (Intel Xeon).", "Together these used 14 vCPU-hours and 88 s of an H100."]}}